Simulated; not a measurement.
{"formula": "MnRhGe", "space_group": "Ima2", "property": "optical response and colour of a metal", "method": {"name": "r²SCAN", "program": "dft", "known_error": "In our tests on 21 metals, its reflectance near 633 nm missed the measured one by 4 percentage points in the median, but by 19 to 28 in copper, TiN and AuAl₂, and in an earlier test by 38 in VN."}, "notes": ["The spectrum is that of independent particles, without local fields or spin–orbit coupling. The free electrons' damping isn't calculated, but taken as 0.1 eV. The transitions between bands are smeared by 0.1 eV, and their lifetimes, which would smooth peaks and dips, are left out.", "A reflectance is a flat surface's at normal incidence, and the colour is that of its mirror reflection in daylight. They and ε are means over polarisations. The film is free-standing and has that mean ε, and the sunlight is AM1.5G. The sphere is far smaller than the wavelength, and a value for a range is a mean over photon energy. The dip is the lowest clear local minimum from 390 to 750 nm, and its place is only rough.", "These are the figures of the magnetic order that is given, and can change much with that order. The plasma energy and colour can be far off if the moments are false.", "The lowest plasmon is taken as the first energy at which ε₁ rises through zero with an ε₂ under 2, or under 5 if that zero is sharp. The strongest peak of energy loss can lie far higher. Over 8 eV ε₁ often grazes zero, so the plasmon can be many eV wide, and another zero could have counted. Its energy hasn't been tested against measurement.", "The remaining notes are on the crystal's structure and ground state.", "r²SCAN can give a metal moments that are too large, or that the real one lacks, and can choose the wrong order.", "r²SCAN's large moments on Mn made several metals' volumes over 5% too large in our tests."], "values": {"unscreened_plasma_energy_of_free_electrons_eV": 2.59, "least_unscreened_plasma_energy_over_polarisations_eV": 2.12, "polarisation_of_plasmon_and_onset": "along a", "lowest_plasmon_eV": 19.52, "interband_onset_eV": null, "reflectance_percent": {"450 nm": 51, "550 nm": 46, "633 nm": 50, "650 nm": 51}, "permittivity_at_633_nm": {"ε1": 4.5, "ε2": 19}, "dip_in_reflectance": {"wavelength_nm": 540, "reflectance_percent": 46}, "interband_ε2": {"0.5 eV": 30, "0.75 eV": 30, "1 eV": 32, "1.25 eV": 31, "1.5 eV": 25, "2 eV": 18, "3 eV": 18, "5 eV": 8.6}, "colour_CIELAB": {"L*": 75, "a*": 3, "b*": -3, "C*": 5}, "sunlight_absorbed_by_an_opaque_piece_percent": 47, "daylight_through_a_10_nm_film_percent": 25, "width_of_hyperbolic_range_eV": 0.0, "absorption_of_a_small_sphere_in_water_um2_per_um3": {"400 to 700 nm": 12, "700 to 1350 nm": 4.4}, "mean_interband_ε2_from_800_to_2500_nm": 30}, "structure": {"cell": {"a": 7.172, "b": 11.254, "c": 6.553}, "sites": [["Mn", "4b", 0.25, 0.0072, 0], ["Mn", "4b", 0.25, 0.2163, 0.3717], ["Mn", "4b", 0.25, 0.6935, 0.8926], ["Rh", "4a", 0, 0, 0.3358], ["Rh", "8c", 0.0301, 0.6281, 0.223], ["Ge", "4b", 0.25, 0.0245, 0.5943], ["Ge", "8c", 0.0043, 0.6672, 0.5917]], "relaxed_in": "r²SCAN", "starting_structure": "a measured one from the Crystallography Open Database"}, "ground_state": {"method": "r²SCAN", "program": "dft", "energy_above_hull_meV_per_atom": 0, "magnetic_order": "ferromagnetic"}, "notes_on_the_results": {"notes": ["The free electrons' plasma energy is 2.59 eV (3.2 along a, 2.1 along b and 2.3 along c). The plasmon is given for light polarised along a, where the crystal conducts best. That polarisation's ε₁ first rises through zero at 0.61 eV, but with an ε₂ of 40 that is too damped to count as a plasmon. The lowest zero that is sharp, or has little loss, is the plasmon at 19.52 eV.", "For light polarised along a, the ε₂ of the transitions between bands is already over 1 at 0.3 eV, the lowest energy that is looked at, so no onset is given. A clear window, in which it stays under 1 just above the plasmon, is looked for only where the plasmon lies under 5 eV.", "At 633 nm, by axis, ε is −1.6 + 16i along a, 6.6 + 20i along b and 8.4 + 21i along c. Depending on the polarisation, it reflects 52% along a, 50% along b and 50% along c, a contrast of 2 points.", "The absorption of a small sphere of it in water has no strong, clear peak between 0.5 and 5 eV, but rises to 56 μm² per μm³ by 5 eV. The sphere's plasmon needs ε₁ near −3.5 and a small ε₂.", "From 1.23 eV to 2.13 eV, ε₁ is negative for one polarisation and positive for another, and that is the widest of several such stretches. But to count as hyperbolic it has to be larger in size than ε₂ in both, and no such range is 0.05 eV wide. Within that stretch it comes nearest at 1.48 eV, where ε is −7.2 + 25i along a, 12 + 26i along b and 13 + 26i along c."]}, "run_times": {"this_property": ["r²SCAN single point with independent-particle optics (18 atoms, 384 k-points, 141 empty bands, spin-polarised): 3.1 h on 16 vCPUs (AMD EPYC)."]}}